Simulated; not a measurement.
{"formula": "Na2Ga2O2SeS", "space_group": "Pm", "property": "relaxed structure and formation energy", "method": {"name": "r²SCAN", "program": "dft", "known_error": "On compounds other than oxides and halides in our tests, it missed measured formation enthalpies by 0.06 eV per atom and volumes by 1.6% on average. Its competing phases and elements may have used any of our builds. Put on one zero, their energies agreed within 0.13 meV per atom in nine of ten, but about one magnetic run in fifty ended in another state."}, "notes": ["A learned potential took the relaxation's first steps, and DFT finished it. No distortion of lower symmetry was looked for, except any that an order of spins or orbitals brings, so the crystal may be unstable against one.", "The hull is built from a list of measured and predicted phases of these elements, in the same method. Most of those were relaxed by a learned potential and then loosely by DFT, which in a few left the potential's cell as it was.", "A label such as Na1 counts that element's sites, in the structure's order.", "Our list of phases has no other structure of this formula, so none was compared.", "The gap in r²SCAN is typically 20 to 30% too narrow, by our tests."], "structure": {"cell": {"a": 5.647, "b": 3.734, "c": 7.25, "beta": 90.12}, "sites": [["Na", "1a", 0, 0, 0], ["Na", "1a", 0.4884, 0, 0.5726], ["Ga", "1b", 0.0819, 0.5, 0.3967], ["Ga", "1b", 0.581, 0.5, 0.1628], ["O", "1b", 0.4102, 0.5, 0.3783], ["O", "1b", 0.9106, 0.5, 0.1816], ["Se", "1a", 0.9819, 0, 0.5898], ["S", "1a", 0.4911, 0, 0.9889]], "relaxed_in": "r²SCAN", "before_relaxation": {"source": "a calculated one from the Open Quantum Materials Database", "space_group": "Pm", "cell": {"a": 5.68, "b": 3.744, "c": 7.273, "beta": 90.2}, "sites": [["Na", "1a", 0, 0, 0], ["Na", "1a", 0.4911, 0, 0.5741], ["Ga", "1b", 0.0798, 0.5, 0.3979], ["Ga", "1b", 0.578, 0.5, 0.1613], ["O", "1b", 0.4099, 0.5, 0.3802], ["O", "1b", 0.9097, 0.5, 0.1811], ["Se", "1a", 0.9832, 0, 0.5952], ["S", "1a", 0.488, 0, 0.9856]]}}, "values": {"formation_energy_eV_per_atom": -1.57, "energy_above_hull_meV_per_atom": 9, "cohesive_energy_eV_per_atom": 3.94, "band_gap_eV": 2.94, "gap_is_direct": false, "least_direct_gap_eV": 3.0, "density_g_per_cm3": 3.57, "volume_Å3_per_atom": 19.11, "magnetic_order": "none", "dimensions_of_bonding": 3, "is_polar": true, "nearest_neighbours_Å": {"Ga–O": 1.83, "Ga–S": 2.31, "Na–O": 2.34, "Ga–Se": 2.4}, "neighbours": {"Na1": "2 O at 2.34 Å (106° apart), 2 S at 2.77 and 2.87 Å and 1 Se at 2.98 Å [distorted NaO₂S₂Se trigonal bipyramid]", "Na2": "2 O at 2.38 Å (103° apart), 2 Se at 2.79 and 2.86 Å and 1 S at 3.02 Å [distorted NaO₂Se₂S trigonal bipyramid]", "Ga1": "2 O at 1.83 and 1.86 Å (118° apart) and 2 Se at 2.40 Å [GaO₂Se₂ tetrahedron, angles 102 to 118°]", "Ga2": "2 O at 1.84 and 1.87 Å (118° apart) and 2 S at 2.31 Å [GaO₂S₂ tetrahedron, angles 105 to 118°]", "O1 and O2": "2 Ga at 1.83 to 1.87 Å (126° apart) and 2 Na at 2.34 to 2.38 Å", "Se": "2 Ga at 2.40 Å (102° apart) and 3 Na (1 at 2.79, 1 at 2.86 and 1 at 2.98 Å)", "S": "2 Ga at 2.31 Å (108° apart) and 3 Na (1 at 2.77, 1 at 2.87 and 1 at 3.02 Å)"}, "shortest_distances_of_other_pairs_Å": {"Na–Ga": 3.22, "Ga–Ga": 3.29, "Na–Na": 3.73}, "lowest_mixture_of_other_formulas": [{"formula": "NaGaOS", "space_group": "Pmc2_1", "share_of_atoms": 0.5, "formation_energy_eV_per_atom": -1.612, "structure_is_from": "OQMD"}, {"formula": "Na4Ga2Se5", "space_group": "P2_1/c", "share_of_atoms": 0.275, "formation_energy_eV_per_atom": -1.114, "structure_is_by_analogy": true}, {"formula": "Ga2O3", "space_group": "C2/m", "share_of_atoms": 0.125, "formation_energy_eV_per_atom": -2.087, "structure_is_from": "the Materials Project"}, {"formula": "NaGaO2", "space_group": "Pna2_1", "share_of_atoms": 0.1, "formation_energy_eV_per_atom": -2.06, "structure_is_from": "the Materials Project"}], "energy_above_that_mixture_meV_per_atom": 9}, "notes_on_the_results": {"notes": ["Through its 2 O, 1 Se and 2 S, Na1 shares edges with 2 Na and 2 Ga, and corners with 4 Na (Na–O/S–Na 106 to 177°) and 6 Ga. Through its 2 O, 2 Se and 1 S, Na2 shares edges with 2 Na and 2 Ga, and corners with 4 Na (Na–O/Se–Na 103 to 175°) and 6 Ga. Through its 2 O and 2 Se, Ga1 shares edges with 2 Na, and corners with 6 Na and 4 Ga (Ga–O/Se–Ga 102 to 126°). Through its 2 O and 2 S, Ga2 shares edges with 2 Na, and corners with 6 Na and 4 Ga (Ga–O/S–Ga 108 to 126°).", "The formation energy is relative to bcc Na, α-Ga, O₂ molecules, trigonal Se and orthorhombic S₈.", "No moments survive from a start with parallel spins.", "The band gap is indirect, from the zone-boundary point k = (0, 0, 0.5) to Γ. The least direct gap lies at Γ. Here k is in the reciprocal axes of the conventional cell."]}, "run_times": {"relaxation_and_ground_state": ["The learned potential PET-MAD, first guess at the structure, which DFT may not use (8 atoms): 17 s on 4 vCPUs (AMD EPYC).", "r²SCAN single point, 2 runs (8 atoms): 23 s (60 k-points, spin-polarised) and 37 s (240 k-points) on 4 vCPUs (Intel Xeon).", "r²SCAN relaxation (8 atoms, 60 k-points, 5 steps): 13 s on 4 vCPUs (AMD EPYC).", "r²SCAN single point with band energies, 2 runs (8 atoms, 60 k-points): 12 s (bands at 10 k-points) and 17 s (bands at 117 k-points) on 4 vCPUs (Intel Xeon).", "Together these used 7.9 vCPU-minutes."]}}